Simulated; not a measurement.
{"material": "amorphous SiO₂/largely crystalline HfO₂ with an oxide layer of 75% P and 25% Sr", "family": "dipole layers between amorphous silica and largely crystalline hafnia", "design": {"dopant": "Sr", "codopant": "P", "share": 75}, "added_cations_1e14_per_cm2": {"P": 5.44, "Sr": 1.81}, "method": "Learned potentials made this structure. NEP89 quenched the two films, and PET-MAD relaxed them, and then, with every mass set to 25 u, melted the middle of the stack at 5000 K, held it at 3200 K for 4.5 ps, cooled it to 1400 K in 9 ps and then to 100 K, and relaxed it. r²SCAN at 500 eV (PAW, Γ point, dipole correction) then relaxed it for up to 12 steps, towards 0.12 eV/Å. Atoms tagged 0 stayed where the potentials put them, and those tagged 2 moved as one body. The undoped stacks' and crystalline oxides' values were calculated beforehand in the DFT code, with the same PAW files. A threshold shift is the vacuum step of a blank, which is the same stack with a layer of HfO₂, less this stack's. In trials with P alone, no chain of bonds joined the silica to the hafnia in 3 of 16 cells. The shift of such a cell is that of two separate faces with the oxide between them, and not of a bonded gate stack.", "check_against_measurements": "This method missed its check: for six elements, differences between mean shifts were 0.32 V off, where 0.25 was allowed and predicting no change gives 0.44. That supports a large change's direction, and not its size. The other quantities are unchecked. No measured shift was compared for P. Measured with Sr alone, in other stacks: the most negative of five caps of unknown dose (Kirsch et al., Applied Physics Letters, 2008), whose shifts were 0.25 to 0.6 V in size (Sivasubramani et al., VLSI Symposium 2007).", "limits": "There is no silicon channel, gate metal or fixed charge, and the layer was put at the interface by hand. The potentials have no explicit long-range electrostatics. PET-MAD's energies favour large dipoles more than r²SCAN's do, so it probably exaggerates differences between layers. The slab's free faces can set its gap. The melt's height is fixed by an assumed volume for each oxide, which the added thickness mostly repeats.", "note": "This is one small glass. Its step scatters from glass to glass by 0.6 to 1.2 V, depending on the layer, so only the mean of many is a prediction. A state's shares are as the DFT code divides it among the atoms, and another division would give other shares.", "zero_of_the_shifts": "The blank only adds HfO₂ to HfO₂, which should shift nothing, yet its vacuum step lies 0.26 ± 0.05 V from that of the stack with no layer, for an unknown cause. So the zero of these shifts is unsure by about that much, and those from the blank were mostly more negative than the measured ones.", "threshold_shift_of_all_cells_V": {"mean": -0.526, "standard_error": 0.096, "cells": 126, "mean_from_the_stack_with_no_layer": -0.262}, "r2SCAN": {"vacuum_step_hafnia_less_silica_eV": -0.338, "slab_gap_eV": 4.313, "highest_filled_state_shares": {"Si": 0.0, "O": 0.95, "Hf": 0.05, "P": 0.0, "Sr": 0.0}, "lowest_empty_state_shares": {"Si": 0.0, "O": 0.4, "Hf": 0.58, "P": 0.0, "Sr": 0.02}, "threshold_shift_V": -1.683, "largest_force_left_eV_per_angstrom": 0.099, "dopants": {"P": {"effective_coordination_number": 3.96, "oxygen_bond_angstrom": 1.54, "share_of_its_oxygens_on_Si": 0.04, "share_of_its_oxygens_on_Hf": 0.83}, "Sr": {"effective_coordination_number": 5.84, "oxygen_bond_angstrom": 2.56, "share_of_its_oxygens_on_Si": 0.08, "share_of_its_oxygens_on_Hf": 0.75}}, "Si_O_Si_bridges": 47, "oxygens_on_one_Si": 2, "O_O_bonds": 0}, "structure_from_the_learned_potentials": {"cell_angstrom": [10.5, 10.5, 30.0], "elements": "Si O O Si O O Si O O O O O O O O O O O Si Si O Si O O O O Si Si O O Si O O Si Si O Si O Si Si O O O O Si Si O O O O O O O Si Si O O O Si Si Si O O Si O O O Si O O O Si O Hf Hf O Hf O O O Hf O O Hf O O O O O O Hf Hf Hf O O O O Hf O Hf Hf O O Hf Hf O O Hf O Hf Hf O Hf O Hf O Hf O O O O O Hf O O Hf O O O Hf O O O O O O O O O O O Hf O Hf O O P O O P O O P P O O O O P O O O Sr O O O P O Sr", "tags": "1101100101110010011011110110010001000101000001111001001000110110100010101112221221122122211212112222111212211222211211112211221211212112212211121111111111111111111111111", "positions_angstrom": [[3.254, 9.614, 11.021], [3.377, 6.809, 9.705], [6.627, 9.704, 5.424], [9.935, 0.812, 11.082], [7.295, 6.514, 12.074], [6.718, 4.893, 7.618], [4.509, 2.993, 8.331], [5.906, 2.871, 9.13], [7.6, 8.615, 7.716], [0.583, 0.84, 12.227], [4.854, 5.837, 11.578], [7.036, 9.666, 10.19], [5.556, 5.339, 5.281], [1.045, 4.351, 5.942], [4.366, 9.852, 9.88], [8.348, 3.036, 8.281], [1.243, 9.675, 5.555], [7.146, 4.8, 10.21], [0.672, 6.159, 11.073], [0.204, 8.68, 6.332], [3.619, 8.26, 11.842], [7.472, 10.087, 11.7], [3.155, 0.394, 11.979], [0.674, 7.357, 9.994], [4.457, 6.346, 7.4], [8.451, 0.862, 11.709], [3.507, 6.734, 11.301], [7.862, 9.688, 6.501], [9.864, 2.401, 6.244], [0.451, 4.715, 10.366], [4.021, 10.445, 8.441], [7.293, 3.114, 5.833], [2.915, 6.08, 5.308], [0.8, 3.181, 9.924], [3.371, 5.82, 8.463], [4.822, 3.277, 6.752], [7.117, 3.914, 8.862], [9.985, 9.948, 10.184], [1.555, 5.878, 6.197], [6.333, 6.058, 10.857], [3.652, 4.265, 8.881], [3.831, 10.454, 5.32], [1.917, 5.953, 7.778], [3.85, 1.557, 8.53], [6.113, 4.17, 6.279], [2.046, 1.57, 12.224], [6.155, 7.214, 9.696], [9.961, 6.596, 12.09], [6.147, 0.075, 12.537], [1.891, 1.73, 6.173], [5.171, 9.845, 7.459], [1.994, 2.647, 10.957], [8.015, 0.734, 6.99], [0.844, 2.901, 6.678], [8.603, 7.396, 11.688], [9.223, 9.119, 5.823], [2.683, 10.059, 7.605], [0.941, 3.118, 8.291], [0.56, 8.904, 9.528], [7.315, 8.322, 9.301], [2.395, 0.167, 6.118], [2.123, 6.078, 11.865], [8.302, 8.842, 12.374], [8.362, 2.306, 6.81], [1.916, 9.53, 10.135], [4.749, 7.971, 5.402], [0.517, 7.113, 5.94], [4.431, 6.442, 5.786], [8.597, 7.608, 10.05], [0.293, 8.938, 7.939], [10.082, 2.164, 10.219], [5.069, 9.499, 5.86], [1.533, 0.886, 17.502], [6.392, 1.873, 20.353], [2.963, 2.428, 20.901], [3.739, 9.135, 22.9], [4.856, 7.387, 23.188], [6.221, 0.384, 24.661], [2.489, 9.014, 18.645], [3.737, 5.64, 22.9], [4.854, 0.386, 23.186], [7.977, 8.743, 18.765], [4.909, 6.929, 21.028], [7.52, 9.129, 24.289], [3.739, 2.138, 22.898], [10.14, 7.68, 21.111], [8.989, 5.633, 22.9], [6.265, 2.13, 22.702], [8.664, 0.38, 24.711], [4.999, 8.884, 19.185], [0.994, 9.297, 17.208], [2.271, 9.134, 24.293], [1.049, 5.794, 20.432], [3.415, 3.888, 24.712], [4.753, 0.57, 14.584], [4.743, 0.862, 20.928], [8.664, 3.878, 24.71], [4.854, 3.889, 23.186], [8.669, 7.382, 24.717], [7.516, 2.129, 24.287], [6.069, 0.716, 16.528], [10.465, 9.4, 19.098], [5.488, 2.503, 13.138], [2.268, 2.136, 24.288], [4.033, 0.028, 19.014], [0.972, 3.886, 24.662], [8.99, 9.129, 22.9], [1.33, 9.251, 20.585], [9.961, 4.357, 21.008], [10.108, 7.381, 23.192], [10.104, 3.881, 23.187], [1.019, 9.125, 22.709], [7.519, 5.63, 24.289], [3.269, 2.25, 18.795], [8.839, 9.265, 20.526], [3.42, 7.388, 24.719], [5.882, 5.286, 20.382], [10.264, 6.181, 18.979], [4.088, 0.244, 16.92], [2.862, 5.666, 15.866], [6.267, 9.128, 22.705], [6.227, 7.382, 24.662], [2.843, 0.848, 15.373], [4.808, 3.613, 21.03], [6.222, 3.884, 24.66], [2.268, 5.637, 24.292], [5.838, 0.926, 18.584], [1.015, 2.13, 22.704], [7.608, 3.542, 20.978], [9.257, 5.549, 17.499], [6.266, 5.632, 22.704], [7.688, 2.05, 17.216], [1.017, 5.63, 22.706], [2.105, 4.119, 20.69], [2.361, 0.477, 20.446], [3.414, 0.388, 24.711], [8.988, 2.129, 22.896], [2.284, 5.97, 18.325], [0.977, 7.381, 24.667], [0.973, 0.386, 24.662], [10.234, 0.097, 21.133], [3.869, 7.313, 19.311], [1.648, 9.884, 15.39], [10.104, 0.38, 23.187], [7.057, 1.125, 14.661], [0.949, 3.115, 18.342], [2.084, 2.342, 17.78], [5.585, 2.92, 16.423], [6.33, 3.482, 18.808], [8.219, 8.757, 17.248], [7.896, 5.756, 20.054], [7.49, 4.579, 16.816], [1.779, 6.012, 16.843], [8.631, 4.407, 20.234], [5.064, 5.865, 18.732], [8.476, 7.303, 16.808], [0.483, 5.16, 16.569], [1.228, 7.45, 16.625], [5.904, 1.17, 13.659], [9.446, 9.62, 16.838], [2.271, 7.382, 20.675], [6.996, 9.399, 16.581], [9.656, 1.445, 18.674], [8.966, 3.87, 18.834], [2.43, 2.102, 13.709], [2.652, 2.705, 16.386], [6.783, 3.324, 17.328], [7.836, 0.553, 20.404], [4.098, 4.021, 14.651]]}, "structure_after_r2SCAN": {"cell_angstrom": [10.5, 10.5, 30.0], "elements": "Si O O Si O O Si O O O O O O O O O O O Si Si O Si O O O O Si Si O O Si O O Si Si O Si O Si Si O O O O Si Si O O O O O O O Si Si O O O Si Si Si O O Si O O O Si O O O Si O Hf Hf O Hf O O O Hf O O Hf O O O O O O Hf Hf Hf O O O O Hf O Hf Hf O O Hf Hf O O Hf O Hf Hf O Hf O Hf O Hf O O O O O Hf O O Hf O O O Hf O O O O O O O O O O O Hf O Hf O O P O O P O O P P O O O O P O O O Sr O O O P O Sr", "tags": "1101100101110010011011110110010001000101000001111001001000110110100010101112221221122122211212112222111212211222211211112211221211212112212211121111111111111111111111111", "positions_angstrom": [[3.252, 9.614, 11.008], [3.371, 6.81, 9.702], [6.627, 9.704, 5.424], [9.917, 0.844, 11.051], [7.283, 6.518, 12.067], [6.718, 4.893, 7.618], [4.509, 2.993, 8.331], [5.908, 2.872, 9.119], [7.6, 8.615, 7.716], [0.581, 0.884, 12.169], [4.842, 5.84, 11.568], [7.062, 9.674, 10.121], [5.556, 5.339, 5.281], [1.045, 4.351, 5.942], [4.368, 9.838, 9.87], [8.348, 3.036, 8.281], [1.243, 9.675, 5.555], [7.139, 4.804, 10.205], [0.656, 6.175, 11.077], [0.204, 8.68, 6.332], [3.607, 8.264, 11.837], [7.46, 10.1, 11.636], [3.137, 0.41, 11.938], [0.663, 7.374, 10.001], [4.457, 6.346, 7.4], [8.438, 0.873, 11.675], [3.495, 6.739, 11.298], [7.862, 9.688, 6.501], [9.864, 2.401, 6.244], [0.432, 4.738, 10.356], [4.021, 10.445, 8.441], [7.293, 3.114, 5.833], [2.915, 6.08, 5.308], [0.771, 3.209, 9.904], [3.371, 5.82, 8.463], [4.822, 3.277, 6.752], [7.117, 3.914, 8.862], [9.984, 9.977, 10.156], [1.555, 5.878, 6.197], [6.324, 6.058, 10.853], [3.652, 4.265, 8.881], [3.831, 10.454, 5.32], [1.917, 5.953, 7.778], [3.85, 1.557, 8.53], [6.113, 4.17, 6.279], [2.043, 1.609, 12.124], [6.15, 7.212, 9.69], [9.945, 6.608, 12.089], [6.081, 0.081, 12.361], [1.891, 1.73, 6.173], [5.171, 9.845, 7.459], [2.004, 2.657, 10.85], [8.015, 0.734, 6.99], [0.844, 2.901, 6.678], [8.588, 7.403, 11.686], [9.223, 9.119, 5.823], [2.683, 10.059, 7.605], [0.941, 3.118, 8.291], [0.556, 8.916, 9.529], [7.318, 8.306, 9.29], [2.395, 0.167, 6.118], [2.111, 6.083, 11.854], [8.273, 8.859, 12.337], [8.362, 2.306, 6.81], [1.919, 9.533, 10.118], [4.749, 7.971, 5.402], [0.517, 7.113, 5.94], [4.431, 6.442, 5.786], [8.592, 7.59, 10.044], [0.293, 8.938, 7.939], [10.044, 2.207, 10.204], [5.069, 9.499, 5.86], [1.465, 0.972, 17.177], [6.322, 1.944, 20.03], [2.886, 2.47, 20.607], [3.695, 9.202, 22.56], [4.812, 7.453, 22.849], [6.177, 0.45, 24.322], [2.395, 9.069, 18.323], [3.693, 5.707, 22.561], [4.81, 0.452, 22.847], [7.922, 8.746, 18.438], [4.852, 6.98, 20.684], [7.476, 9.196, 23.95], [3.695, 2.204, 22.559], [10.087, 7.75, 20.759], [8.945, 5.699, 22.561], [6.221, 2.196, 22.363], [8.62, 0.446, 24.372], [4.924, 8.938, 18.885], [0.897, 9.343, 16.885], [2.227, 9.2, 23.954], [0.991, 5.836, 20.09], [3.371, 3.954, 24.373], [4.711, 0.663, 14.364], [4.676, 0.928, 20.614], [8.62, 3.945, 24.371], [4.809, 3.955, 22.847], [8.624, 7.448, 24.378], [7.472, 2.196, 23.948], [6.007, 0.725, 16.262], [10.375, 9.495, 18.755], [5.47, 2.546, 12.863], [2.224, 2.203, 23.949], [3.95, 0.072, 18.733], [0.928, 3.953, 24.323], [8.946, 9.196, 22.56], [1.246, 9.284, 20.246], [9.896, 4.426, 20.666], [10.064, 7.448, 22.852], [10.06, 3.948, 22.848], [0.975, 9.191, 22.37], [7.475, 5.697, 23.95], [3.2, 2.294, 18.513], [8.759, 9.322, 20.198], [3.376, 7.455, 24.38], [5.816, 5.341, 20.034], [10.195, 6.216, 18.623], [4.021, 0.254, 16.649], [2.806, 5.77, 15.541], [6.223, 9.194, 22.366], [6.183, 7.448, 24.323], [2.782, 0.915, 15.172], [4.753, 3.67, 20.692], [6.178, 3.951, 24.321], [2.224, 5.703, 23.953], [5.75, 0.979, 18.283], [0.971, 2.196, 22.365], [7.56, 3.605, 20.643], [9.204, 5.569, 17.146], [6.222, 5.698, 22.365], [7.647, 2.051, 16.943], [0.972, 5.697, 22.367], [2.052, 4.175, 20.38], [2.28, 0.516, 20.151], [3.37, 0.454, 24.372], [8.944, 2.195, 22.557], [2.212, 6.017, 17.99], [0.933, 7.447, 24.328], [0.929, 0.452, 24.323], [10.158, 0.149, 20.795], [3.807, 7.362, 18.982], [1.589, 9.955, 15.087], [10.06, 0.447, 22.848], [7.03, 1.176, 14.414], [0.889, 3.195, 18.068], [2.022, 2.424, 17.505], [5.547, 2.923, 16.125], [6.287, 3.533, 18.477], [8.133, 8.747, 16.917], [7.83, 5.817, 19.7], [7.46, 4.561, 16.452], [1.707, 6.07, 16.512], [8.569, 4.475, 19.892], [4.993, 5.913, 18.388], [8.343, 7.289, 16.47], [0.439, 5.186, 16.224], [1.127, 7.497, 16.304], [5.864, 1.234, 13.438], [9.358, 9.579, 16.465], [2.205, 7.423, 20.337], [6.898, 9.395, 16.275], [9.615, 1.515, 18.431], [8.907, 3.919, 18.503], [2.428, 2.234, 13.552], [2.612, 2.806, 16.136], [6.753, 3.331, 17.011], [7.755, 0.607, 20.068], [4.087, 4.086, 14.452]]}, "run_times": ["melt and quench of 2 cells with the learned potential PET-MAD, 64 runs (169 atoms): 3,320 to 8,867 s each on 4 vCPUs (AMD EPYC).", "r²SCAN relaxation, 127 runs (169 atoms): 142 to 1,340 s each on 16 vCPUs (AMD EPYC, Intel Xeon).", "HSE06 single point, 4 runs (169 atoms): 420 to 1,516 s each on 16 vCPUs (AMD EPYC, Intel Xeon)."]}